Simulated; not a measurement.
{"what": "Modifying a surface, as before an etch: O replaced by 2 Cl, on bare Cu₂O(111)", "coverage": "6 exchanges in the cell, which is 4.8 per nm², or 3/2 for each (1×1) cell of the unreconstructed face", "series": "The coverage changes, through 1, 3, 6 and 9 in the cell.", "method": "Plane-wave PAW DFT in our DFT code, with a smooth cutoff centred on 570 eV, a Γ-centred 2×2 mesh, a dipole correction, and Gaussian smearing of 0.02 eV, extrapolated to zero. Slabs and gases were relaxed in r²SCAN+rVV10. RPBE, rev-vdW-DF2 and HSE06 are single points on the r²SCAN+rVV10 structures and lattice, and of those only rev-vdW-DF2 has dispersion. The cell keeps the untreated lattice, so a modified layer can be strained. Energies have no zero-point, thermal or spin–orbit terms, and none is a barrier. Each slab's energy had a search for lower electronic states, spin-polarised ones included (a lighter one in HSE06). Each gas is the lowest of a few shapes, in each functional's own lowest spin, which needn't be the measured ground state.", "starting_surface": "Cu₆₄O₃₂, over 124.0 Å². The slab was cut from the bulk crystal, with 4 trilayers, of which the lowest 2 are held. Its back is bare and relaxed. This is the stoichiometric face, whose singly bonded Cu have sunk sideways, 1.6 Å from their sites, and move easily. A face without them may be more stable, and wasn't tried.", "search": "Basin hopping with short anneals, on the learned potentials PET-MAD-XS and PET-MAD-S (1.6), which have no spin, tried 13,286 structures, with the added atoms on the surface, in its bonds and beneath it. From the lowest, 400 more were tried on another learned potential. The lowest structures with other added elements were also tried here, first on a learned potential. The surface's own atoms could move, but none was added or lost beyond the exchange, which fixes only the net composition. A structure didn't count if a molecule had come off, if two like added atoms had bonded, if one lay among the held atoms, or if it stood over 6 Å above the starting top. DFT calculated 20 of them and relaxed 12, with PET-MAD-S choosing the optimiser's steps. The lowest in this cell needn't be the real surface's form, nor one that it can reach.", "known_errors": "This surface's values haven't been checked against measurements. On elemental metals, r²SCAN+rVV10 overbound 14 measured adatoms by a mean 12% of their bonds (0.41 eV), and RPBE erred by 5%. Against nine measured enthalpies of reactions among main-group gases, the bare electronic energies were off by a mean 2% (0.16 eV) in r²SCAN+rVV10, 8% in RPBE, 5% in rev-vdW-DF2 and 2% in HSE06. Against four of tungsten's fluorides, which also lack spin–orbit coupling, r²SCAN+rVV10 overbound by a mean 7% (0.9 eV). Removal energies haven't been checked against measurements, and aren't etch rates. They can jump by several eV between coverages, with how well the hole heals. Of about 1,600 whose remaining atoms another calculation also reached, a fifth were over 10% lower with the rest in its lowest known form. RPBE's removal energies can be far below the others'. In one test each on Si, TiN and HfO₂, relaxing the slabs in RPBE at its own volume raised them by 1, 5 and 19% (up to 0.65 eV), which closed under a fifth of that difference. A second search, twice as hard and from another seed, ended over 0.05 eV a cell above or below the first in 3 of 78 plain overlayers, and in 33 of 76 rebuilt layers. Those 33 differed by a median 3% of the mean reaction energy (0.04 eV), and four by over 10%. On the same structures and one k-point, VASP differed from our DFT code by a mean 0.7% in both 173 reaction energies (0.01 eV) and 100 removal energies (0.03 eV). Lower structures can still have been missed. A rebuilt layer's shift of levels depends on the structure that its search ended in, which all the methods share. In 76 such layers a second search moved it by a mean 22% (0.24 eV) in r²SCAN+rVV10, and by up to 2 eV, with a change of sign. It moved 78 plain overlayers' shifts by a mean 4%, and seven of those by 0.05 to 0.5 eV. ", "lowest_structure_in_r²SCAN+rVV10": "Back bonds broken in the cell, besides those of the atoms that were exchanged: 13. Added atoms that lie beneath a neighbour: 0. Atoms other than H, N, O, S and halogens that lie over 1.2 Å from the starting places that they best match: 8 Cu (up to 4.2 Å; 4 lifted by over 1.5 Å, and at most 2.3). With so many moved, another matching of the atoms could give far fewer broken and new bonds. New bonds among the surface's own atoms: 9 Cu–Cu.", "reaction_energies_eV (negative is downhill)": [{"reaction": "O(surface) + 2 HCl(g) → 2 Cl(surface) + H₂O(g)", "mean_from_the_starting_surface": {"r²SCAN+rVV10": -2.33, "RPBE": -1.74, "rev-vdW-DF2": -2.15, "HSE06": -2.33}, "methods_on_its_sign": "they agree", "mean_from_3_to_6_in_the_cell": {"r²SCAN+rVV10": -1.91, "RPBE": -1.38, "rev-vdW-DF2": -1.81, "HSE06": -2.37}}, {"reaction": "O(surface) + Cl₂(g) → 2 Cl(surface) + 1/2 O₂(g)", "mean_from_the_starting_surface": {"r²SCAN+rVV10": -1.77, "RPBE": -1.19, "rev-vdW-DF2": -1.45, "HSE06": -1.67}, "methods_on_its_sign": "they agree"}], "taking_off_an_atom": {"about": "The energy to take one atom of the surface into the gas, alone or with ligands from within 5 Å. PET-MAD-S ranked up to 12 unlike atoms that have enough within that reach, mostly with only their own and the nearest others, and DFT relaxed what the easiest of those left behind. That had no further search, so each value is an upper bound on its reaction's energy in this cell. A lone atom was taken from a modified site. Bonds and moves are net changes, since a like atom can drop into the hole. Only these products were tried.", "from_this_surface": [{"leaves_as": "CuCl(g)", "its_unpaired_electrons_in_r²SCAN+rVV10": 0, "energy_eV": {"r²SCAN+rVV10": 3.16, "RPBE": 2.1, "rev-vdW-DF2": 2.79, "HSE06": 2.42}, "methods_on_the_sign": "they agree", "bonds_cut": {"Cu–Cu": 2, "Cu–Cl": 2}, "net_bonds_gained_by_the_rest": {"Cu–Cl": 2}, "its_ligands": "It had 1 of its 1 ligand already.", "atoms_tried": 12, "largest_move_of_the_rest_Å": 1.95}]}, "the_modified_layer": {"about": "All in r²SCAN+rVV10, as means over each group. For the surface's own atoms, two numbers are the values before and after the modification. Bonds are judged by distance. A back bond joins two of the starting surface's atoms, other than H and terminal groups, and counts as broken once it's 25% longer or another atom has gone into it. ICOHP (more negative for a stronger covalent bond, and not a bond energy) and the bond order ICOBI come from our DFT code's own, still provisional projection, and compare only between bonds of the same elements. Bader's charges are left out where their basins are in doubt. Löwdin's depend on the projection, and show only trends.", "added_atoms": [{"atoms": "12 Cl, bonded to 2 Cu", "height_over_those_Å": 1.04, "Bader_charge_e": -0.53, "Löwdin_charge_e": -0.42, "Cl–Cu": {"length_Å": 2.141, "range_Å": [2.11, 2.21], "ICOHP_eV": -2.49, "ICOBI": 0.36}}], "lowest_and_highest_added_atom_over_the_starting_top_Å": [-0.84, 2.52], "mean_distance_to_the_nearest_like_added_atom_Å": {"Cl": 3.34}, "the_surface's_atoms": [{"atoms": "12 Cu, bonded to 1 Cl of the added atoms", "rise_Å": 0.25, "Bader_charge_e": [0.52, 0.55], "change_of_Löwdin_charge_e": -0.01, "back_bonds_an_atom": {"before": 5.0, "kept": 3.3, "broken": 1.0, "lost_in_the_exchange": 0.7, "new": {"Cu": 1.6}}, "kept_back_bonds": {"to": "Cu, O", "length_Å": [2.498, 2.675], "ICOHP_eV": [-1.18, -1.02], "ICOBI": [0.168, 0.133]}}, {"atoms": "2 Cu, bonded to 2 Cl of the added atoms", "rise_Å": -0.38, "Bader_charge_e": [0.63, 0.45], "change_of_Löwdin_charge_e": -0.1, "back_bonds_an_atom": {"before": 4.0, "kept": 2.0, "lost_in_the_exchange": 2.0, "new": {"Cu": 1.5}}, "kept_back_bonds": {"to": "Cu", "length_Å": [2.821, 2.803], "ICOHP_eV": [-0.56, -0.56], "ICOBI": [0.101, 0.092]}}, {"atoms": "4 lifted Cu, bonded to 2 Cl of the added atoms", "rise_Å": 2.13, "Bader_charge_e": [0.64, 0.53], "change_of_Löwdin_charge_e": -0.12, "back_bonds_an_atom": {"before": 4.0, "kept": 0.0, "broken": 2.0, "lost_in_the_exchange": 2.0, "new": {"Cu": 2.0}}}], "broken_back_bonds_in_the_cell": 13}, "levels_eV": {"about": "The edges are the highest filled and lowest empty levels on the mesh, from the vacuum over the top face. The whole slab's are often states of its untreated back, so the upper half's take only levels with a third or more of their weight above about the starting slab's middle, and can jump by 1 eV or more as a level crosses that share. They are a thin slab's, which may be surface states, and aren't the bulk's ionisation energy or electron affinity.", "edges": {"r²SCAN+rVV10": {"before": {"whole_slab": [-5.18, -4.31], "upper_half": [-5.18, -4.31]}, "after": {"whole_slab": [-5.89, -4.94], "upper_half": [-5.89, -4.48]}}, "HSE06": {"before": {"whole_slab": [-5.82, -3.77], "upper_half": [-5.82, -3.77]}, "after": {"whole_slab": [-6.73, -4.61], "upper_half": [-6.73, -4.23]}}}, "rise_of_the_vacuum_level_over_the_held_atoms'_potential": {"r²SCAN+rVV10": 0.69, "RPBE": 0.72, "rev-vdW-DF2": 0.61, "HSE06": 0.89}}, "other_structures": {"others_that_r²SCAN+rVV10_relaxed_to_within_0.01_to_0.2_eV_a_cell": 4, "some_with_other_sites_or_bonds (which needn't be the next lowest)": [{"r²SCAN+rVV10_energy_above_this_one_eV_a_cell": 0.38, "added_atoms": "5 Cl bonded to 3 Cu; 3 Cl bonded to 2 Cu; 2 Cl bonded to 2 Cu, with at least one of those over 0.6 Å above it; 2 Cl bonded to 3 Cu, with at least one of those over 0.6 Å above it. Broken bonds of the surface's own: 13. New ones: 10."}]}, "structure": {"about": "Relaxed in r²SCAN+rVV10, in Cartesian Å, and without its 48 deepest atoms.", "cell": [[11.965, 0.0, 0.0], [-5.982, 10.362, 0.0], [0.0, 0.0, 28.0]], "added": ["Cl -0.60 7.61 13.09", "Cl 8.39 2.27 13.06", "Cl 2.81 5.38 12.17", "Cl 0.04 0.40 12.14", "Cl 4.87 0.39 11.90", "Cl 8.08 5.46 11.87", "Cl 2.81 9.01 11.49", "Cl -0.31 3.88 11.01", "Cl 5.20 3.71 10.63", "Cl -3.83 8.73 10.45", "Cl 2.33 2.34 9.75", "Cl 5.18 7.51 9.74"], "others": ["Cu 1.02 6.54 12.22", "Cu 10.09 1.35 12.16", "Cu 6.79 1.36 11.96", "Cu -2.03 6.57 11.88", "Cu 8.60 0.37 10.26", "Cu 1.32 8.20 10.22", "Cu -0.26 5.79 10.07", "Cu 2.52 5.69 10.07", "Cu 11.57 0.53 10.05", "Cu 10.12 2.83 9.99", "Cu 5.46 0.35 9.87", "Cu 6.97 2.91 9.81", "Cu 8.50 5.46 9.80", "Cu -1.91 8.19 9.78", "Cu 2.85 0.22 9.51", "Cu 5.90 5.43 9.48", "O -0.22 7.53 9.43", "O 8.55 2.03 9.43", "O 2.70 5.60 8.21", "O 11.67 0.40 8.19", "O 5.76 0.39 8.04", "O -3.21 5.56 7.98", "Cu 2.64 2.12 7.67", "Cu 5.59 7.30 7.67", "Cu -0.16 7.37 7.64", "Cu 8.71 2.03 7.64", "Cu -0.29 2.10 7.46", "Cu 4.20 4.78 7.46", "Cu 2.71 7.28 7.45", "Cu 1.26 4.73 7.44", "Cu -4.77 9.96 7.44", "Cu 1.29 9.87 7.44", "Cu -1.77 9.90 7.44", "Cu 4.24 9.89 7.43", "Cu -1.70 4.67 7.42", "Cu 7.19 4.71 7.42", "Cu 5.76 2.12 7.38", "Cu -3.20 7.31 7.35", "O -0.20 3.82 6.77", "O 2.77 9.00 6.76", "O 5.67 3.87 6.75", "O -3.29 9.06 6.75"]}, "run_times": ["r²SCAN+rVV10 relaxation of the starting surface in our DFT code, with other functionals' single points (96 atoms): 4,288 s on 16 vCPUs (Intel Xeon).", "r²SCAN+rVV10 relaxations of a gas in our DFT code, with other functionals' single points, 5 runs (2 to 3 atoms): 93 to 800 s each on 8 vCPUs (AMD EPYC).", "relaxations with the treatment undone, on the learned potential PET-MAD-S (1.6): 110 s on 16 vCPUs (AMD EPYC).", "HSE06 single points in our DFT code, from r²SCAN+rVV10's states (96 atoms): 1,711 s on 32 vCPUs (AMD EPYC).", "basin hopping on the learned potentials PET-MAD-XS and PET-MAD-S (1.6), 2 runs (102 atoms): 2,596 to 2,763 s each on 16 vCPUs (AMD EPYC).", "random changes to structures, with no calculation, 2 runs: 8 s each on 4 vCPUs (AMD EPYC).", "relaxations with a learned potential, and not DFT, 3 runs (102 atoms): 4 to 38 s each on one shared H100.", "r²SCAN+rVV10 relaxations of a coverage's candidates in our DFT code, with other functionals' single points (102 atoms): 11,956 s on 16 vCPUs (Intel Xeon).", "r²SCAN+rVV10 relaxations of the surfaces that products leave behind, in our DFT code, with other functionals' single points (100 atoms): 1,868 s on 16 vCPUs (AMD EPYC).", "HSE06 single points in our DFT code, from r²SCAN+rVV10's states (102 atoms): 109 s on one H100."]}